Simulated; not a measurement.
{"formula": "CaSb2F12", "space_group": "P-1", "property": "lattice thermal conductivity", "of": {"temperature_K": 300}, "method": {"name": "the phonons' Boltzmann equation by relaxation times, with three-phonon and isotope scattering, and wave-like tunnelling between branches, on forces from r²SCAN+rVV10", "program": "The DFT code and phono3py 4.13, with our own scripts for the force constants", "known_error": "In our tests near 300 K, some in PBEsol, crystals that were too anharmonic for this method or had imaginary modes came out at 0.3 to 4 times the measured value."}, "notes": ["The crystal is taken as perfectly ordered, and any mixing of its elements on one kind of site, as in a solid solution, would usually lower the conductivity, and greatly if their masses differ widely.", "Wavevectors q are in the reciprocal axes of the conventional cell.", "The values leave out spin–orbit coupling.", "The remaining notes are on the crystal's structure and ground state.", "The gap of a halide in r²SCAN+rVV10 is typically 25 to 35% too narrow, by our tests."], "caution": "Some of these results are doubtful; see the notes after them.", "structure": {"cell": {"a": 5.076, "b": 5.645, "c": 8.608, "alpha": 105.23, "beta": 90.65, "gamma": 115.41}, "sites": [["Ca", "1a", 0, 0, 0], ["Sb", "2i", 0.2349, 0.4784, 0.7255], ["F", "2i", 0.1685, 0.741, 0.2862], ["F", "2i", 0.1938, 0.7225, 0.629], ["F", "2i", 0.2155, 0.7169, 0.9308], ["F", "2i", 0.2929, 0.2723, 0.8587], ["F", "2i", 0.2928, 0.2584, 0.5413], ["F", "2i", 0.3472, 0.2907, 0.216]], "relaxed_in": "r²SCAN+rVV10", "starting_structure": "a guess, made by putting other elements into another crystal's structure, and relaxing or resizing it with learned potentials"}, "values": {"conductivity_W_per_m_K": null}, "ground_state": {"method": "r²SCAN+rVV10", "program": "dft", "energy_above_hull_meV_per_atom": 0, "magnetic_order": "none"}, "notes_on_the_results": {"notes": ["The conductivity isn't settled, since the fitted force constants give imaginary phonons, among them one of 3i cm⁻¹ at q = (0, 1/2, 1/2) (in the Brillouin zone of P-1), moving the atoms mostly along a, with 48% of its kinetic energy on Sb, 40% on F and 12% on Ca, which may be the fit's error or a real instability.", "With the imaginary modes simply left out, phono3py gives 0.75 W/(m K) at 300 K, as a mean over directions, with principal values from 0.70 to 0.80. That is by relaxation times and tunnelling, and without four-phonon scattering. It may be far off, and counts as no value. In our test in DFT, five real crystals with modes of up to 110i cm⁻¹ came out at 0.3 to 1.9 times their measured conductivities.", "In its harmonic spectrum, by frozen waves, a mode at Γ or on the zone's boundary is too soft, beside the calculation's noise, to be sure of its frequency or that it's real."]}, "run_times": {"this_property": ["Drawing of randomly displaced supercells: 2 s on 4 vCPUs (AMD EPYC).", "r²SCAN+rVV10 single point, 134 runs: from 5 s (60 atoms, 2×2×2 k-mesh) to 19 s (75 atoms, 12 k-points) on 16 vCPUs (AMD EPYC), summing to 22 min.", "r²SCAN+rVV10 single point, 12 runs (45 atoms, 6 k-points): 17 to 20 s each on 4 vCPUs (AMD EPYC), summing to 3.6 min.", "r²SCAN DFPT permittivity and Born charges with their ground state (15 atoms, 48 k-points, further k-points of its own for the field's response): 14 s on 16 vCPUs (AMD EPYC).", "phono3py, harmonic phonons, after a fit of force constants to given forces (15 atoms, 495 q-points): 5.0 min on 16 vCPUs (AMD EPYC).", "phono3py, phonon Boltzmann transport by relaxation times with three-phonon scattering, after a fit of force constants to given forces (15 atoms, 495 q-points): 9.3 min on 16 vCPUs (AMD EPYC).", "Together these used 9.9 vCPU-hours."]}}